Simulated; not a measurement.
{"formula": "GaAl7N8", "space_group": "Cm", "property": "a dopant's or impurity's charge states, levels and formation energy", "of": {"defect": "interstitial As"}, "series": ["Guests between the atoms in GaAl7N8 (Cm)", "As between the atoms in different crystals"], "results": {"r²SCAN": {"method": {"name": "r²SCAN supercell at one k-point, searched from several starting structures in PBEsol, corrected for its size, and set against HSE06's band edges", "program": "VASP 6.6.1 for the supercells and the alignment of the band edges, and our DFT code for the host's permittivities, gap in HSE06 and competing phases, with our own scripts for the search, the relaxations and the size correction", "known_error": "As it's run here, against 10 measured levels of interstitials (all in Si or Ge), this method was 0.08 eV off on average, or 7% of the gap (18% at worst), where guessing mid-gap is 27% off. Any that it didn't find in the gap (2) count as at its edge. That passed our mark. The tests of the method as it's run here weren't blind: the calculation, and our rules for which values count, were refined after results on those cases had been seen, though nothing was fitted to them. Formation energies were checked only for 8 interstitial 3d metals in Si, and were 0.43 eV (16%) from measured ones on average, and mostly too low.", "formation_energies": "They are VASP's, and aren't shifted to our DFT code's, since no repeat in that code gave one. Only one of the host's elements is set by our DFT code's formation energy of the host. VASP's PAW files here are lighter, and on 247 binary compounds such files' formation energies differed from our DFT code's by 2% on average, but by up to 0.6 eV an ion in oxides."}, "values": {"stable_charges": null, "transition_levels": null, "formation_energy_with_fermi_level_at_valence_band_top_eV": null, "formation_energy_with_fermi_level_in_mid_gap_eV": null}}, "HSE06": {"method": {"name": "HSE06 supercell at one k-point, with the atoms relaxed from where r²SCAN left them after a search in PBEsol, and also from where the other hybrid did, and corrected for its size", "program": "Our DFT code, after the semilocal runs in VASP 6.6.1, with our own scripts for the search, the relaxations and the size correction", "known_error": "As it's run here, against 9 measured levels of interstitials (all in Si or Ge), this method was 0.13 eV off on average, or 12% of the gap (28% at worst), where guessing mid-gap is 26% off. Any that it didn't find in the gap (2) count as at its edge. That missed our pass mark, since it lacked over a fifth of the levels. It gave no value for 1 more. The tests of the method as it's run here weren't blind: the calculation, and our rules for which values count, were refined after results on those cases had been seen, though nothing was fitted to them."}, "values": {"stable_charges": null, "transition_levels": null}}, "DD-RSH-CAM": {"method": {"name": "DD-RSH-CAM supercell at one k-point, with the atoms relaxed from where r²SCAN left them after a search in PBEsol, and also from where the other hybrid did, and corrected for its size", "program": "Our DFT code, after the semilocal runs in VASP 6.6.1, with our own scripts for the search, the relaxations and the size correction", "known_error": "As it's run here, against 9 measured levels of interstitials (all in Si or Ge), this method was 0.23 eV off on average, or 20% of the gap (54% at worst), and mostly too high, where guessing mid-gap is 26% off. Any that it didn't find in the gap (2) count as at its edge. That missed our pass mark, since it lacked over a fifth of the levels. It gave no value for 1 more. The tests of the method as it's run here weren't blind: the calculation, and our rules for which values count, were refined after results on those cases had been seen, though nothing was fitted to them."}, "values": {"stable_charges": null, "transition_levels": null}}}, "explaining_quantities": {"about": "These are for the first supercell, and the charges that came out stable, except those whose energy is only an estimate. Each functional relaxes from the last one's structure, and stops once it's predicted to gain under 8 meV more (16 in r²SCAN, after its first step), so distances may be a few hundredths of an Å off its own minimum, or still the last one's. One k-point can split bonds that should be equal, by as much as 6% for a soft centre in a narrow gap, and so a splitting of that size doesn't show a real distortion. A guest's move off its site may be false too. Orbitals are Kohn–Sham ones at the supercell's one k-point, which misses the band edges, and count from that functional's own valence-band top with no correction for the cell's charge, so they aren't transition levels. The nearest atoms needn't all be bonded.", "host_band_edges_on_r²SCAN's_structure_with_the_mean_potentials_aligned": {"r²SCAN": {"valence_band_top_eV": 0.0, "conduction_band_bottom_eV": 4.48}, "HSE06": {"valence_band_top_eV": -0.63, "conduction_band_bottom_eV": 4.59}}, "r²SCAN": {"moments_and_shares": "within VASP's atomic spheres", "by_charge": {"+5": {"is_settled": false, "nearest_atoms_Å": {"N": [1.78, 1.78, 1.79, 1.83]}, "largest_move_of_a_host_atom_Å": 1.77, "the_cell's_moment_μB": 0, "highest_filled_orbital": {"eV": -0.33, "percent_on_the_guest": 0}, "lowest_empty_orbital": {"eV": 4.26, "percent_on_the_guest": 24}}, "+3": {"is_settled": false, "nearest_atoms_Å": {"N": [1.88, 1.89, 2.18, 2.45]}, "largest_move_of_a_host_atom_Å": 0.93, "the_cell's_moment_μB": 0, "highest_filled_orbital": {"eV": 0.52, "percent_on_the_guest": 28}, "lowest_empty_orbital": {"percent_on_the_guest": 44}}, "+2": {"is_settled": false, "nearest_atoms_Å": {"N": [1.81, 2.15, 2.45], "Al": [2.23]}, "largest_move_of_a_host_atom_Å": 1.1, "the_cell's_moment_μB": 1, "moment_on_the_guest_μB": 0.29, "highest_filled_orbital": {"eV": 1.34, "percent_on_the_guest": 40}, "lowest_empty_orbital": {"eV": 2.43, "percent_on_the_guest": 45}}, "0": {"is_settled": false, "nearest_atoms_Å": {"N": [1.78], "Al": [2.22, 2.64], "Ga": [2.22]}, "largest_move_of_a_host_atom_Å": 1.13, "the_cell's_moment_μB": 1, "moment_on_the_guest_μB": 0.32, "highest_filled_orbital": {"eV": 1.53, "percent_on_the_guest": 43}, "lowest_empty_orbital": {"eV": 2.72, "percent_on_the_guest": 49}}, "-1": {"is_settled": false, "nearest_atoms_Å": {"N": [1.86], "Al": [2.2, 2.46], "Ga": [2.23]}, "largest_move_of_a_host_atom_Å": 1.41, "the_cell's_moment_μB": 0, "highest_filled_orbital": {"eV": 2.02, "percent_on_the_guest": 39}, "lowest_empty_orbital": {"eV": 5.13, "percent_on_the_guest": 9}}}}, "HSE06": {"moments_and_shares": "Hirshfeld's and Voronoi's, in our DFT code", "by_charge": {"+5": {"is_settled": false, "nearest_atoms_Å": {"N": [1.77, 1.77, 1.78, 1.82]}, "largest_move_of_a_host_atom_Å": 1.78, "the_cell's_moment_μB": 0, "highest_filled_orbital": {"eV": -0.35, "percent_on_the_guest": 0}, "lowest_empty_orbital": {"eV": 5.21, "percent_on_the_guest": 12}}, "+3": {"is_settled": false, "nearest_atoms_Å": {"N": [1.87, 1.89, 1.9], "Al": [2.46]}, "largest_move_of_a_host_atom_Å": 0.97, "the_cell's_moment_μB": 0, "highest_filled_orbital": {"eV": 0.84, "percent_on_the_guest": 27}, "lowest_empty_orbital": {"eV": 5.34, "percent_on_the_guest": 21}}, "0": {"is_settled": false, "nearest_atoms_Å": {"N": [1.77], "Al": [2.23, 2.65], "Ga": [2.25]}, "largest_move_of_a_host_atom_Å": 1.12, "the_cell's_moment_μB": 1, "moment_on_the_guest_μB": 0.47, "highest_filled_orbital": {"eV": 1.68, "percent_on_the_guest": 44}, "lowest_empty_orbital": {"eV": 3.5, "percent_on_the_guest": 46}}, "-1": {"is_settled": false, "nearest_atoms_Å": {"N": [1.85], "Al": [2.21, 2.48], "Ga": [2.23]}, "largest_move_of_a_host_atom_Å": 1.4, "the_cell's_moment_μB": 0, "highest_filled_orbital": {"eV": 2.15, "percent_on_the_guest": 40}, "lowest_empty_orbital": {"eV": 5.9, "percent_on_the_guest": 6}}}}, "DD-RSH-CAM": {"moments_and_shares": "Hirshfeld's and Voronoi's, in our DFT code", "by_charge": {"+5": {"is_settled": false, "nearest_atoms_Å": {"N": [1.76, 1.77, 1.77, 1.81]}, "largest_move_of_a_host_atom_Å": 1.78, "the_cell's_moment_μB": 0, "highest_filled_orbital": {"eV": -0.37, "percent_on_the_guest": 0}, "lowest_empty_orbital": {"eV": 6.16, "percent_on_the_guest": 7}}, "+3": {"is_settled": false, "nearest_atoms_Å": {"N": [1.86, 1.88, 1.88], "Al": [2.46]}, "largest_move_of_a_host_atom_Å": 0.97, "the_cell's_moment_μB": 0, "highest_filled_orbital": {"eV": 1.01, "percent_on_the_guest": 29}, "lowest_empty_orbital": {"eV": 6.31, "percent_on_the_guest": 19}}, "0": {"is_settled": false, "nearest_atoms_Å": {"N": [1.76], "Al": [2.23, 2.64], "Ga": [2.26]}, "largest_move_of_a_host_atom_Å": 1.12, "the_cell's_moment_μB": 1, "moment_on_the_guest_μB": 0.48, "highest_filled_orbital": {"eV": 1.79, "percent_on_the_guest": 45}, "lowest_empty_orbital": {"eV": 4.46, "percent_on_the_guest": 47}}, "-1": {"is_settled": false, "nearest_atoms_Å": {"N": [1.84], "Al": [2.21, 2.48], "Ga": [2.24]}, "largest_move_of_a_host_atom_Å": 1.39, "the_cell's_moment_μB": 0, "highest_filled_orbital": {"eV": 2.31, "percent_on_the_guest": 41}, "lowest_empty_orbital": {"eV": 6.77, "percent_on_the_guest": 5}}}}}, "structure": {"host": {"relaxed_in": "r²SCAN", "relaxed_by": "our DFT code", "cell": {"a": 10.019, "b": 6.231, "c": 7.364, "beta": 132.87}, "sites": [["Ga", "2a", 0, 0, 0], ["Al", "2a", 0.0854, 0, 0.6667], ["Al", "2a", 0.5012, 0, 0.0005], ["Al", "2a", 0.5827, 0, 0.666], ["Al", "4b", 0.2511, 0.2502, 0.5008], ["Al", "4b", 0.3348, 0.2494, 0.1681], ["N", "2a", 0.3109, 0, 0.0007], ["N", "2a", 0.3929, 0, 0.6667], ["N", "2a", 0.8052, 0, 1], ["N", "2a", 0.8928, 0, 0.6602], ["N", "4b", 0.0613, 0.2506, 0.5008], ["N", "4b", 0.1471, 0.2548, 0.1709]], "starting_structure": "an ordered model of a disordered alloy, made by putting other elements into a structure from the Materials Project or the Crystallography Open Database and relaxing it with the learned potential PET-OMat"}, "defect_in_r²SCAN": {"supercell_vectors_Å": [[-5.009, -6.231, -5.396], [5.009, -6.231, 5.396], [-5.01, -6.231, 5.398]], "the_16_nearest_atoms_from_the_guest_by_charge_Å": {"+5, not settled": [["N", -0.72, -0.11, 1.62], ["N", -0.24, 1.51, -0.91], ["N", -0.67, -1.48, -0.76], ["N", 1.83, -0.02, 0.02], ["Al", -2.09, -1.24, 0.69], ["Al", 1.78, 1.64, -0.99], ["Ga", 2.09, -1.69, -0.96], ["Al", 2.29, -0.05, 1.86], ["Al", -0.97, 3.05, 0.02], ["Al", -0.97, 1.46, -2.72], ["Al", -1.06, 1.51, 2.67], ["Al", -1.04, -1.56, -2.7], ["Al", -0.86, -1.67, 2.82], ["Al", -0.86, -3.28, 0.02], ["N", -3.45, -0.17, 0.07], ["N", -0.37, 3.01, 1.78]], "+3, not settled": [["N", -1.18, 1.08, 0.99], ["N", -1.2, -0.31, -1.43], ["N", 1.74, 1.15, -0.66], ["N", -0.93, -1.95, 1.15], ["Al", -1.93, 1.32, -0.75], ["Al", 1.07, -1.98, 1.14], ["Al", 1.93, -0.47, -1.64], ["Al", 1.95, 1.18, 1.23], ["Al", -1.63, -2.03, -0.62], ["Al", -1.64, -0.46, 2.11], ["N", 1.75, -0.45, 2.06], ["N", 1.76, -2.01, -0.63], ["N", -0.99, 2.7, -1.56], ["Ga", 0.98, 2.72, -1.56], ["Al", -1.48, 2.69, 2.01], ["Al", -1.48, -0.37, -3.36]], "+2, not settled": [["N", -1.59, 0.07, 0.86], ["N", 1.51, 1.52, -0.01], ["Al", 1.98, -0.16, 1.02], ["N", 1.74, -1.73, -0.06], ["Al", -1.89, 1.7, -0.09], ["Ga", -1.86, -1.75, -0.1], ["Al", 0.89, 1.53, -1.87], ["N", -1.08, 1.54, -1.81], ["Al", 0.94, -1.62, -1.83], ["N", -1.04, -1.63, -1.86], ["N", 1.48, -0.04, -2.73], ["Al", -1.63, -0.04, -2.74], ["Al", -1.72, -0.02, 2.74], ["N", 1.66, -0.05, 2.81], ["N", -1.03, 3.02, 0.88], ["Al", 0.88, 3.08, 0.89]], "0, not settled": [["N", -1.42, 0.0, 1.07], ["Al", -1.17, 0.0, -1.89], ["Ga", 2.17, 0.0, 0.49], ["Al", -1.27, -1.74, 1.52], ["Al", -1.27, 1.74, 1.52], ["N", 2.23, 0.0, -1.51], ["N", -0.44, -1.63, -2.46], ["N", -0.44, 1.63, -2.46], ["N", 2.25, 1.67, 1.42], ["N", 2.25, -1.67, 1.42], ["Al", 1.47, -1.54, -2.31], ["Al", 1.47, 1.54, -2.31], ["N", -0.48, -3.08, 0.45], ["N", -0.48, 3.08, 0.45], ["N", -2.99, 0.0, -1.45], ["Al", -3.3, 0.0, 0.5]], "-1, not settled": [["N", -1.33, 0.01, 1.29], ["Al", -1.0, 0.01, -1.96], ["Ga", 2.2, 0.01, 0.36], ["Al", -1.06, -1.77, 1.35], ["Al", -1.06, 1.78, 1.35], ["N", 2.36, 0.01, -1.61], ["N", -0.28, -1.59, -2.6], ["N", -0.29, 1.61, -2.6], ["Al", -3.13, 0.01, 0.42], ["N", -0.31, -3.16, 0.31], ["N", -0.31, 3.17, 0.31], ["N", 2.42, -1.66, 1.28], ["N", 2.42, 1.67, 1.28], ["N", -2.83, 0.01, -1.54], ["Al", 1.62, -1.52, -2.44], ["Al", 1.62, 1.54, -2.44]]}}}, "notes": {"on all the methods": ["Charges from +5 to −3 were calculated, in a supercell of 64 atoms whose images lie 9.6 Å apart. There, at one mean-value k-point, away from Γ, VASP relaxed 117 defect structures with PBEsol, and then, with r²SCAN, the best at each charge that the defect held. A relaxation stops, often at its first step in the second functional, once it is predicted to gain under 4 meV more in the first or 8 meV in the second (16 after its first step), and that gain is counted. One that runs out of steps may have up to 50 meV left. The size correction (after Kumagai and Oba) uses a static permittivity of 8.0 to 9.3 by axis.", "Only its likeliest places were calculated, so a lower one may have been missed.", "A guest that takes a host atom's site, and leaves that atom between the others, can count as this defect too, but the search often misses such forms. The values aren't compared with those of the two as separate defects, which may cost less.", "Only the nearest neighbours are listed, so longer bonds may be left out.", "Every value leaves out spin–orbit coupling, which in r²SCAN hardly changes the host's gap.", "The host was relaxed with its symmetry kept. On a coarser k-mesh that both codes took, VASP's gap with the supercell's PAW files differs from our DFT code's in HSE06 by −0.008 eV (−0.2%), and in DD-RSH-CAM by −0.045 eV (−0.7%). The conduction-band bottom is set by our DFT code's gap, so depths below it from VASP's cells would change by as much against VASP's own.", "DD-RSH-CAM's share of exact exchange comes from the electronic permittivity in r²SCAN, and wasn't made self-consistent. Fitted to the screening in the random-phase approximation on r²SCAN's bands, its inverse range is 1.44 Å⁻¹.", "The search can miss a lower structure. In the quickest 59 settled defects of a random sample, twelve further random starting structures at each charge that they held lowered the least energy at some Fermi level by over 0.1 eV in 8, in r²SCAN's first supercell, and by up to 1.3 eV (26% of that gap). This record's search had no such random structures.", "To scale any error here, 0.1 eV is 1.9% of this crystal's gap in HSE06. The tests and other runs of ours that the methods' notes cite mostly used earlier builds of the programs."], "on r²SCAN": ["The band edges are HSE06's, by our DFT code, 5.2 eV apart, with the top placed by VASP. Aligned by the mean electrostatic potential, HSE06's valence-band top lies 0.63 eV below r²SCAN's, and its conduction-band bottom 0.11 eV above r²SCAN's, whose gap is 4.48 eV with the supercell's settings. Unless it is said below, a deep level stays put while those edges move, so its depth changes by that edge's shift.", "The defect's levels aren't settled, since at a charge of +5 a rearrangement reached the far half of the cell. Started from the same rearrangement, the perfect supercell gains nothing that matters in PBEsol, so the rearrangement is the defect's own, and reaches too far for this cell.", "The study goes on without counting those runs of the defect, so none of the numbers below is settled. As the Fermi level rises through the gap, the defect's charge goes from +5 to +3, then +2, then 0, then −1. (+5/+3) lies 0.59 eV above the valence-band top and 4.64 eV below the conduction-band bottom. It takes more than one electron at once (negative U), and there the charge +4 lies 0.21 eV higher. (+3/+2) lies 2.10 eV above the valence-band top and 3.13 eV below the conduction-band bottom. (+2/0) lies 2.19 eV above the valence-band top and 3.03 eV below the conduction-band bottom.", "At a charge of −1, it has 1 N at 1.86 Å, 1 Al at 2.20 Å and 1 Ga at 2.23 Å, and one N atom has moved 1.4 Å away from it. At a charge of 0, with one unpaired electron and 49% of the atoms' spin on one As, it has 1 N at 1.78 Å, and one N atom has moved 1.1 Å away from it. At a charge of +2, with one unpaired electron and 44% of the atoms' spin on one As, it has 2 N at 1.81 to 2.15 Å, and one Al atom has moved 1.1 Å away from it. At a charge of +3, it has 3 N at 1.88 to 2.18 Å, and 2 Al atoms have moved 0.9 Å away from it. At a charge of +5, it has 4 N at 1.78 to 1.83 Å, and one Al atom has moved 1.8 Å away from it.", "These energies put the crystal 2 meV per atom above its competing phases of other formulas, which is within the functional's error, so it is taken as level with them, which narrows the chemical potentials' range or fixes them.", "At a charge of +2 the defect can capture an electron from the conduction-band bottom, which frees 3.00 eV. Its luminescence isn't settled, since its levels aren't, so these numbers are only for information. The atoms then rearrange, by 25.6 amu^½ Å in mass-weighted distance, and give 0.58 eV to phonons, so the emission peaks at 2.42 eV. Of that relaxation, 0.22 eV is the correction for the cell's size, mostly for the ions' polarisation beyond it. The motion and its forces are only those within the cell. An atom moves by 1.5 Å or more, even to the nearest copy of the final structure. By the forces that set off that motion, the phonons' mean energy is 97 meV, and so the Huang–Rhys factor is 6.0. That makes the band 0.56 eV wide at half its height in the cold, and 0.57 eV at 300 K. The two states' parabolas cross 2.5 eV up, which is the classical barrier to capture without light. Any error in HSE06's gap passes into these energies. This capture is at the level (+2/+1), 2.23 eV above the valence-band top and 3.00 eV below the conduction-band bottom. That isn't among the levels above, since the state at a charge of +1 misses being stable by 0.03 eV where it comes nearest. In that state, it has 1 N at 1.85 Å and 1 Ga at 2.16 Å, and one Ga atom has moved 1.1 Å away from it.", "At a charge of +5 at least one starting structure didn't settle, or moved atoms too far out for this cell, and is left out. At a charge of +5 the correction for the cell's size is 7.2 eV. It takes the charge as a point, and hasn't been tested here at so high a charge, so what rests on that state is less sure than usual.", "These further numbers aren't settled. Another state at a charge of +5 isn't counted, since a rearrangement reached the far half of the cell. If it is counted, then by r²SCAN's own states, at +5, +4, +3, +2, +1, 0, −1, −2 and −3, (+5/+3) lies 0.78 eV above the valence-band top.", "The chemical potentials rest on energies at 0 K in r²SCAN, by our DFT code, of the elements, the host and any competing phases, each relaxed within its symmetry and searched for lower magnetic states in small cells. Those phases were picked from lists of known and predicted crystals by earlier calculations and learned potentials' estimates, so one may have been missed. Unmeasured cells that seem to be only the host with a little of the guest weren't counted."], "on HSE06": ["The defect's levels aren't settled, since at a charge of +5 a rearrangement reached the far half of the cell. Started from the same rearrangement, the perfect supercell gains nothing that matters in PBEsol, so the rearrangement is the defect's own, and reaches too far for this cell. The study goes on without counting those runs of the defect, so none of the numbers below is settled.", "Our DFT code then relaxed the perfect cell and eleven of the defect's structures in HSE06, on the same lattice. The perfect cell's atoms moved by up to 0.01 Å, which gained 0.01 eV, and the defect's structures were given the same moves beforehand. The valence-band top and the gap of 5.23 eV are HSE06's by our DFT code for the crystal's own cell, whose atoms were relaxed likewise, but on a k-mesh and with its symmetry kept. That hardly changed the gap.", "At each structure's end our DFT code searched for a lower electronic state, with the net spin free. The atoms were held in that search, so it can miss a state that is lower only once they have moved. For the states that count it found none more than 0.03 eV lower.", "At a charge of +3 the defect was also relaxed from the structure and spin that it has in DD-RSH-CAM, which gave the state that counts, whose gain on relaxing is from there.", "As the Fermi level rises through the gap, the defect's charge goes from +5 to +3, then 0, then −1. (+5/+3) lies 0.53 eV above the valence-band top and 4.70 eV below the conduction-band bottom. It takes more than one electron at once (negative U), and there the charge +4 lies 0.48 eV higher. (+3/0) lies 2.21 eV above the valence-band top and 3.02 eV below the conduction-band bottom. It takes more than one electron at once (negative U), and there the charge +2 lies 0.21 eV higher and +1 lies 0.17 eV higher. (0/−1) lies 3.10 eV above the valence-band top and 2.13 eV below the conduction-band bottom.", "At a charge of −1, it has 1 N at 1.85 Å, 1 Al at 2.21 Å and 1 Ga at 2.23 Å, and one N atom has moved 1.4 Å away from it. At a charge of 0, with one unpaired electron and 47% of the atoms' spin on one As, it has 1 N at 1.77 Å, and one N atom has moved 1.1 Å away from it. At a charge of +3, it has 3 N at 1.89 Å, and 2 Al atoms have moved 0.9 to 1.0 Å away from it. At a charge of +5, it has 4 N at 1.77 to 1.82 Å, and one Al atom has moved 1.8 Å away from it.", "The defect's own relaxation in HSE06 gained 0.03 eV at +5, 0.06 eV at +4, 0.01 eV at +3, 0.04 eV at +2, 0.02 eV at +1, 0.03 eV at 0, 0.02 eV at −1, 0.03 eV at −2 and 0.03 eV at −3.", "At a charge of +3 the defect can capture an electron from the conduction-band bottom, which frees 2.81 eV. Its luminescence isn't settled, since its levels aren't, so these numbers are only for information. The atoms then rearrange, by 28.2 amu^½ Å in mass-weighted distance, and give 1.92 eV to phonons, so the emission peaks at 0.89 eV. Of that relaxation, 0.12 eV is the correction for the cell's size, mostly for the ions' polarisation beyond it. The motion and its forces are only those within the cell. An atom moves by 1.5 Å or more, even to the nearest copy of the final structure. By the forces that set off that motion, the phonons' mean energy is 40 meV, and so the Huang–Rhys factor is 48. That makes the band 0.65 eV wide at half its height in the cold, and 0.81 eV at 300 K. The two states' parabolas cross 0.10 eV up, which is the classical barrier to capture without light. Any error in HSE06's gap passes into these energies. This capture is at the level (+3/+2), 2.42 eV above the valence-band top and 2.81 eV below the conduction-band bottom. That isn't among the levels above, since the state at a charge of +2 misses being stable by 0.21 eV where it comes nearest. In that state, with one unpaired electron and 39% of the atoms' spin on one As, it has 2 N at 1.79 to 2.12 Å, and one Al atom has moved 1.1 Å away from it.", "At a charge of +5 at least one starting structure didn't settle, or moved atoms too far out for this cell, and is left out. At a charge of +5 the correction for the cell's size is 5.5 eV. It takes the charge as a point, and hasn't been tested here at so high a charge, so what rests on that state is less sure than usual.", "These further numbers aren't settled. Another state at a charge of +5 isn't counted, since a rearrangement reached the far half of the cell before the hybrid's own relaxation. If it is counted, then by HSE06's own states, at +5, +4, +3, +2, +1, 0, −1, −2 and −3, (+5/+3) lies 0.71 eV above the valence-band top."], "on DD-RSH-CAM": ["The defect's levels aren't settled, since at a charge of +5 a rearrangement reached the far half of the cell. Started from the same rearrangement, the perfect supercell gains nothing that matters in PBEsol, so the rearrangement is the defect's own, and reaches too far for this cell. The study goes on without counting those runs of the defect, so none of the numbers below is settled.", "Our DFT code then relaxed the perfect cell and eleven of the defect's structures in DD-RSH-CAM, on the same lattice. The perfect cell's atoms moved by up to 0.01 Å, which gained 0.00 eV, and the defect's structures were given the same moves beforehand. The valence-band top and the gap of 5.99 eV are DD-RSH-CAM's by our DFT code for the crystal's own cell, whose atoms were relaxed likewise, but on a k-mesh and with its symmetry kept. That hardly changed the gap. DD-RSH-CAM's share of exact exchange falls from 100% at short range to 23% at long range, which is the inverse of the crystal's electronic permittivity, and is half way between at 0.3 Å.", "At each structure's end our DFT code searched for a lower electronic state, with the net spin free. The atoms were held in that search, so it can miss a state that is lower only once they have moved. For the states that count it found none more than 0.03 eV lower.", "At a charge of +3 the defect was also relaxed from the structure and spin that it has in HSE06, which gave no clearly lower state that it holds tightly.", "It takes more than one electron at once (negative U), and there the charge +4 lies 0.62 eV higher. (+3/0) lies 2.80 eV above the valence-band top and 3.19 eV below the conduction-band bottom.", "That puts (+5/+3) 4.64 eV, (+3/+2) 3.13 eV, (+2/0) 3.03 eV and (0/−1) 1.99 eV below HSE06's conduction-band bottom.", "At a charge of −1, it has 1 N at 1.84 Å, 1 Al at 2.21 Å and 1 Ga at 2.24 Å, and one N atom has moved 1.4 Å away from it. At a charge of 0, with one unpaired electron and 48% of the atoms' spin on one As, it has 1 N at 1.76 Å, and one N atom has moved 1.1 Å away from it. At a charge of +3, it has 3 N at 1.87 Å, and 2 Al atoms have moved 1.0 Å away from it. At a charge of +5, it has 4 N at 1.76 to 1.81 Å, and one Al atom has moved 1.8 Å away from it.", "The defect's own relaxation in DD-RSH-CAM gained 0.05 eV at +5, 0.10 eV at +4, 0.27 eV at +3, 0.07 eV at +2, 0.03 eV at +1, 0.04 eV at 0, 0.03 eV at −1, 0.04 eV at −2 and 0.05 eV at −3.", "At a charge of +2 the defect can capture a hole from the valence-band top, which frees 3.17 eV. Its luminescence isn't settled, since its levels aren't, so these numbers are only for information. The atoms then rearrange, by 28.2 amu^½ Å in mass-weighted distance, and give 2.37 eV to phonons, so the emission peaks at 0.80 eV. Of that relaxation, 0.45 eV is the correction for the cell's size, mostly for the ions' polarisation beyond it. The motion and its forces are only those within the cell. An atom moves by 1.5 Å or more, even to the nearest copy of the final structure. By the forces that set off that motion, the phonons' mean energy is 44 meV, and so the Huang–Rhys factor is 54. That makes the band 0.76 eV wide at half its height in the cold, and 0.91 eV at 300 K. The two states' parabolas cross 0.07 eV up, which is the classical barrier to capture without light. Any error in DD-RSH-CAM's gap passes into these energies. This capture is at the level (+3/+2), 3.17 eV above the valence-band top and 2.82 eV below the conduction-band bottom. That isn't among the levels above, since the state at a charge of +2 misses being stable by 0.37 eV where it comes nearest. In that state, with one unpaired electron and 39% of the atoms' spin on one As, it has 2 N at 1.78 to 2.07 Å, and one Al atom has moved 1.1 Å away from it.", "At a charge of +5 at least one starting structure didn't settle, or moved atoms too far out for this cell, and is left out. At a charge of +5 the correction for the cell's size is 5.5 eV. It takes the charge as a point, and hasn't been tested here at so high a charge, so what rests on that state is less sure than usual.", "These further numbers aren't settled. Another state at a charge of +5 isn't counted, since a rearrangement reached the far half of the cell before the hybrid's own relaxation. If it is counted, then by DD-RSH-CAM's own states, at +5, +4, +3, +2, +1, 0, −1, −2 and −3, (+5/+3) lies 1.37 eV above the valence-band top."]}, "run_times": ["HSE06 single point, with a search for lower states, in our DFT code, 2 runs (64 to 65 atoms): 99 to 245 s each on 8 vCPUs (AMD EPYC, Intel Xeon).", "HSE06 relaxation, with a search for lower states, in our DFT code, 13 runs (64 to 65 atoms): 53 to 708 s each on 8 vCPUs (AMD EPYC, Intel Xeon).", "HSE06 band edges of the host in our DFT code (16 atoms): 16 s on 16 vCPUs (AMD EPYC).", "HSE06 relaxation of the host's own cell in our DFT code (16 atoms): 155 s on 8 vCPUs (Intel Xeon).", "HSE06 band edges of the host in our DFT code (16 atoms): 84 s on 8 vCPUs (Intel Xeon).", "DD-RSH-CAM single point, with a search for lower states, in our DFT code, 2 runs (64 to 65 atoms): 112 to 124 s each on 8 vCPUs (AMD EPYC, Intel Xeon).", "DD-RSH-CAM relaxation, with a search for lower states, in our DFT code, 13 runs (64 to 65 atoms): 70 to 1,225 s each on 8 vCPUs (AMD EPYC, Intel Xeon).", "DD-RSH-CAM band edges of the host in our DFT code (16 atoms): 28 s on 16 vCPUs (AMD EPYC).", "DD-RSH-CAM relaxation of the host's own cell in our DFT code (16 atoms): 94 s on 8 vCPUs (AMD EPYC).", "DD-RSH-CAM band edges of the host in our DFT code (16 atoms): 79 s on 8 vCPUs (AMD EPYC)."]}